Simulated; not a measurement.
{"formula": "CaAu3Al7", "space_group": "R-3c", "property": "Raman spectrum", "method": {"name": "harmonic modes at Γ, from force constants by perturbation theory in r²SCAN", "program": "The DFT code, with our own scripts for the modes and their symmetries", "known_error": "In our tests on 8 metals, half of 23 measured Raman lines were met within 2.1%, but three were 13 to 15% off."}, "notes": ["The lines' areas aren't calculated.", "The k-points can move a metal's low modes far: in our tests a denser mesh raised one by half in one metal, and made a large imaginary one real in another.", "The values leave out spin–orbit coupling."], "caution": "Some of these results are doubtful; see the notes after them.", "structure": {"cell": {"a": 8.05, "c": 21.233}, "sites": [["Ca", "6b", 0, 0, 0], ["Au", "18e", 0.3254, 0, 0.25], ["Al", "6a", 0, 0, 0.25], ["Al", "36f", 0.0098, 0.2048, 0.1377]], "relaxed_in": "r²SCAN", "starting_structure": "a calculated one from the Materials Cloud three-dimensional crystals database, as copied in the data set Massive Atomic Diversity"}, "values": {"lines_allowed_by_symmetry": 14, "strongest_line_cm-1": null, "strongest_line_percent_of_area": null, "strongest_line_efficiency_1e-9_per_cm_per_sr": null, "total_efficiency_1e-9_per_cm_per_sr": null, "lines": [{"frequency_cm-1": 76, "symmetry": "Eg", "kinetic_energy_and_motion": "Au 97%"}, {"frequency_cm-1": 92, "symmetry": "Eg", "kinetic_energy_and_motion": "Au 93%"}, {"frequency_cm-1": 94, "symmetry": "A1g", "kinetic_energy_and_motion": "Au 96%"}, {"frequency_cm-1": 106, "symmetry": "Eg", "kinetic_energy_and_motion": "Au 91%"}, {"frequency_cm-1": 130, "symmetry": "Eg", "kinetic_energy_and_motion": "Al 99%"}, {"frequency_cm-1": 176, "symmetry": "Eg", "kinetic_energy_and_motion": "Al 94%"}, {"frequency_cm-1": 216, "symmetry": "A1g", "kinetic_energy_and_motion": "Al 100%"}, {"frequency_cm-1": 236, "symmetry": "Eg", "kinetic_energy_and_motion": "Al 97%"}, {"frequency_cm-1": 264, "symmetry": "Eg", "kinetic_energy_and_motion": "Al 98%"}, {"frequency_cm-1": 268, "symmetry": "Eg", "kinetic_energy_and_motion": "Al 97%"}, {"frequency_cm-1": 269, "symmetry": "A1g", "kinetic_energy_and_motion": "Al 100%"}, {"frequency_cm-1": 323, "symmetry": "A1g", "kinetic_energy_and_motion": "Al 96%"}, {"frequency_cm-1": 335, "symmetry": "Eg", "kinetic_energy_and_motion": "Al 98%"}, {"frequency_cm-1": 351, "symmetry": "Eg", "kinetic_energy_and_motion": "Al 98%"}], "optical_modes_by_where_symmetry_allows_them": {"Raman": "4A1g + 10Eg", "infrared": "6A2u + 11Eu", "neither Raman nor infrared": "5A1u + 6A2g"}}, "ground_state": {"method": "r²SCAN", "program": "dft", "energy_above_hull_meV_per_atom": 13, "magnetic_order": "none"}, "notes_on_the_results": {"notes": ["In r²SCAN the crystal has no gap, so any laser would be in resonance.", "A separate calculation of its harmonic spectrum, by frozen waves, found no imaginary mode at its own wavevectors."]}, "run_times": {"this_property": ["r²SCAN DFPT Γ-point phonons with their ground state (22 atoms, 6×6×6 k-mesh): 28 min on 16 vCPUs (AMD EPYC)."]}}